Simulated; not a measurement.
{"formula": "VPdPtAu", "space_group": "P4mm", "property": "magnetic ground state among collinear orders", "method": {"name": "r²SCAN", "program": "dft", "known_error": "On metals of V to Ni other than oxides and halides in our tests, it told rightly whether a magnet has a net moment or is an antiferromagnet in 82 of 96, made strong magnets' net moments 14% too large on average, and gave moments to 13 of 22 that have no magnetic order. Its competing phases and elements may have used any of our builds. Put on one zero, their energies agreed within 0.13 meV per atom in nine of ten, but about one magnetic run in fifty ended in another state."}, "notes": ["The moments are spins alone, and a site's is that within a sphere whose radius is about 0.4 of its atom's shortest bond.", "The values with spin–orbit coupling rest on a further run, with no atom moved and the spins started along c. All the others leave it out.", "Plain r²SCAN's moments in the antiferromagnetic metals that we tested were about right where the measured ones are large, but 1 to 2 μB too high where those are about 2 μB or less. Plain r²SCAN also gives moments, small or large, to many metals that have no magnetic order."], "caution": "Some of these results are doubtful; see the notes after them.", "values": {"magnetic_order": "antiferromagnetic", "kind_of_order_is_decided_in_this_method": true, "net_moment_μB_per_formula_unit": 0.0, "site_moments_μB": {"V": [1.46, -1.46]}, "with_spin_orbit": {"sizes_of_spin_moments_μB": {"V": 1.43}}, "without_it_on_the_same_k_points": {"sizes_of_spin_moments_μB": {"V": 1.45}}, "list_of_orders": [{"order": "the ground state's order (spins opposed in half of the V–V pairs at 2.80 Å, all at 3.96 Å and all at 7.87 Å)", "energy_meV_per_magnetic_atom": -27}, {"order": "spins opposed in half of the V–V pairs at 2.80 Å, all at 3.96 Å and half at 7.87 Å", "energy_meV_per_magnetic_atom": -22}, {"order": "spins opposed in 3/4 of the V–V pairs at 2.80 Å, half at 3.96 Å and all at 7.87 Å", "energy_meV_per_magnetic_atom": -19.5}, {"order": "spins opposed in half of the V–V pairs at 2.80 Å, all at 3.96 Å and none at 7.87 Å", "energy_meV_per_magnetic_atom": -11.3}, {"order": "spins opposed in all of the V–V pairs at 2.80 Å, none at 3.96 Å and all at 7.87 Å (1.1 μB on V)", "energy_meV_per_magnetic_atom": -1.7}, {"order": "parallel spins", "energy_meV_per_magnetic_atom": 0}]}, "structure": {"cell": {"a": 2.781, "c": 7.95}, "sites": [["V", "1a", 0, 0, 0], ["Pd", "1b", 0.5, 0.5, 0.2306], ["Pt", "1b", 0.5, 0.5, 0.7774], ["Au", "1a", 0, 0, 0.4992]], "relaxed_in": "r²SCAN", "starting_structure": "a calculated one from the Alexandria database"}, "ground_state": {"method": "r²SCAN", "program": "dft", "energy_above_hull_meV_per_atom": 73}, "notes_on_the_results": {"notes": ["By their coarse meshes of k-points, the list's energies can be several meV off.", "Spins are opposed in half of the V–V pairs at 2.78 Å and in all at 3.93 Å. The spins form alternating (101) layers, 2.6 Å apart.", "This is the lowest state found from 11 collinear starts. The list's distances and energies, per V, are from rougher runs with fewer k-points, on the structure relaxed from parallel spins. With the two compared states relaxed and with the full k-points, this state lies 33 meV per V below parallel spins. The list leaves out further states, from −3.4 up.", "In its magnetic order, a distortion strains the crystal by up to 0.6%, which is averaged out in the structure that is given."]}}